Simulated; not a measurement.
{"material": "amorphous Si₈₀Ca₂₀ oxide", "family": "silicate glasses and oxynitrides", "design": {"base": "Si", "second": "Ca", "second_percent": 20, "third": null, "third_percent": 0, "fourth": null, "fourth_percent": 0, "nitrogen": 0}, "nominal_atomic_percent": {"Ca": 7.14, "O": 64.29, "Si": 28.57}, "method": "One cell of this glass, which learned potentials quenched from the melt and DFT then relaxed. One cell's values scatter about the glass's. Springs kept the hot anions from pairing. So fast a quench leaves more disorder than a real glass has, and the composition may really crystallise or unmix. VASP then calculated the cells in r²SCAN+rVV10 at one k-point, without spin. A cell counts as relaxed if no force is over 0.15 eV/Å. A learned potential proposes how the ions follow a strain or a field, and directions in which it slides are pinned. That can leave one cell's modulus a fifth too high. The moduli are Voigt's averages, an upper bound. Neighbours are counted within 1.32 times the cation's usual distance to its three nearest anions, and their means are over the cations. The mean bond length averages each kind of bond's median. The formation energy is from the elements' crystals and molecules, whose runs had their own cutoff and k-meshes, with no correction. The electrons' responses are plain r²SCAN's. The spectrum is of independent electrons on a finer mesh, with the empty bands raised by HSE06's shift. Tauc's line is fitted where α is 30,000 to 200,000 per cm, and no gap is given where it ends well below the cells' lowest transitions. The index is at 633 nm, from ε∞ in a finite field, with that spectrum's dispersion.", "check_against_measurements": {"summary": "Against measurements on dense films and bulk glasses of oxides and oxynitrides, this method's mean error, and its root-mean-square error in a change, were: density 1% low and 5% (45 cases); Young's modulus 18% low and 21% (29 cases); index 1% high and 3% (34 cases); dielectric constant κ 3% low and 37% (76 cases); Tauc gap 13% low and 23% (31 cases, and 1 with no value). Over amorphous materials of all sorts, they were 1% high and 2% for 50 bond lengths, and 1% high and 13% for 53 coordination numbers. No formation energy or thermal conductivity was compared.", "properties": {"density": {"bar": "met", "least_change_taken_as_resolved": "12%"}, "Young's modulus": {"bar": "missed, with an error in a change of 21% (23% among films), against a bar of 11% and 64% for predicting no change", "least_change_taken_as_resolved": "26%"}, "refractive index": {"bar": "missed, with an error in a change of 4.1% among films, against a bar of 3.5% and 19% for predicting no change", "least_change_taken_as_resolved": "7%"}, "dielectric constant κ": {"bar": "missed, with an error in a change of 37% (45% among films), against a bar of 15% and 90% for predicting no change", "least_change_taken_as_resolved": "57%"}, "Tauc gap": {"bar": "missed, with an error in a change of 23%, against a bar of 9% and 39% for predicting no change", "least_change_taken_as_resolved": "26%"}, "mean bond length": {"bar": "missed, with an error in a change of 2.7% among films, against a bar of 2% and 22% for predicting no change", "least_change_taken_as_resolved": "4%"}, "mean coordination number": {"bar": "missed, with an error in a change of 13% (15% among films), against a bar of 10% and 69% for predicting no change", "least_change_taken_as_resolved": "17%"}}}, "atoms_in_the_cell": {"Ca": 7, "O": 63, "Si": 28}, "density_g_per_cm3": 2.315, "youngs_modulus_gpa": 66.017, "mean_coordination": 4.4, "mean_bond_length_angstrom": 1.833, "formation_energy_ev_per_atom": -3.039, "bulk_modulus_gpa": 40.432, "shear_modulus_gpa": 26.883, "failures": [], "structure_from_the_learned_potential": {"cubic_cell_side_angstrom": 11.455, "positions_angstrom": {"Ca": [[11.258, 11.232, 1.681], [1.236, 7.466, 5.16], [9.952, 6.114, 7.146], [10.402, 8.499, 9.655], [8.188, 11.203, 4.518], [3.668, 1.0, 0.448], [2.803, 9.107, 2.497]], "O": [[5.328, 6.835, 7.99], [6.112, 5.016, 0.238], [0.928, 3.129, 3.062], [11.125, 7.129, 3.205], [10.584, 1.452, 7.291], [7.524, 6.255, 6.407], [7.629, 3.251, 10.48], [6.272, 2.625, 8.234], [7.608, 10.054, 0.255], [8.836, 3.263, 8.11], [2.572, 7.02, 7.553], [4.384, 3.05, 0.754], [7.605, 7.592, 1.281], [3.682, 5.72, 0.712], [9.632, 10.568, 6.417], [4.153, 10.933, 2.057], [5.743, 8.459, 10.786], [3.876, 8.718, 8.992], [8.72, 5.311, 0.215], [6.047, 7.176, 4.536], [1.879, 4.71, 8.52], [10.919, 5.483, 5.228], [0.221, 1.038, 10.832], [1.027, 0.684, 4.127], [0.81, 11.001, 6.49], [7.174, 5.105, 8.65], [2.111, 6.67, 10.185], [2.12, 2.728, 10.224], [3.342, 8.341, 0.211], [8.196, 1.755, 3.798], [0.616, 9.173, 1.765], [0.227, 3.55, 0.508], [7.741, 3.451, 1.712], [0.09, 6.734, 8.563], [9.413, 1.091, 9.578], [3.152, 0.18, 5.605], [10.358, 4.745, 2.64], [8.668, 6.36, 4.046], [9.085, 8.325, 7.89], [6.8, 10.46, 2.694], [10.358, 7.334, 0.669], [1.778, 9.594, 4.486], [3.641, 2.873, 8.007], [7.925, 0.954, 1.226], [11.1, 3.108, 9.387], [4.143, 4.464, 9.975], [11.039, 10.737, 8.728], [8.372, 7.747, 10.52], [10.096, 2.19, 1.997], [8.151, 8.647, 5.376], [1.765, 1.069, 1.689], [4.355, 8.423, 6.27], [4.818, 9.315, 3.872], [1.44, 6.817, 1.279], [9.277, 10.574, 2.53], [5.415, 4.569, 6.756], [10.287, 10.34, 11.133], [10.725, 8.119, 5.942], [4.946, 2.16, 5.931], [3.311, 7.247, 4.11], [5.414, 0.392, 4.259], [3.282, 2.041, 3.797], [4.136, 10.713, 10.661]], "Si": [[2.951, 3.709, 9.201], [5.262, 10.68, 3.133], [4.275, 9.179, 10.517], [6.327, 5.736, 7.418], [0.555, 2.639, 10.667], [1.61, 6.298, 8.703], [4.594, 7.948, 4.71], [2.666, 6.846, 0.22], [4.164, 1.222, 4.894], [1.812, 1.753, 3.126], [7.191, 8.541, 11.414], [8.444, 2.099, 2.286], [7.429, 3.524, 8.914], [7.587, 7.133, 4.992], [11.143, 3.441, 2.068], [10.253, 5.865, 3.843], [10.551, 0.05, 10.13], [4.037, 7.777, 7.713], [4.566, 4.469, 0.138], [10.89, 11.314, 7.195], [8.819, 6.884, 0.424], [9.44, 8.884, 6.447], [0.122, 7.677, 1.733], [1.706, 11.028, 5.139], [7.502, 4.222, 0.335], [7.995, 10.84, 1.616], [9.987, 2.246, 8.579], [5.05, 3.054, 7.237]]}}, "structure_relaxed_by_dft": {"cubic_cell_side_angstrom": 11.418, "positions_angstrom": {"Ca": [[11.221, 11.214, 1.678], [1.238, 7.42, 5.158], [9.894, 6.061, 7.126], [10.378, 8.469, 9.628], [8.146, 11.106, 4.503], [3.662, 1.015, 0.432], [2.786, 9.07, 2.491]], "O": [[5.305, 6.839, 7.983], [6.107, 5.007, 0.248], [0.932, 3.146, 3.076], [11.09, 7.122, 3.206], [10.558, 1.466, 7.255], [7.49, 6.235, 6.397], [7.613, 3.222, 10.465], [6.26, 2.605, 8.217], [7.577, 10.01, 0.22], [8.811, 3.278, 8.081], [2.548, 6.992, 7.523], [4.383, 3.047, 0.783], [7.571, 7.559, 1.273], [3.675, 5.714, 0.713], [9.598, 10.535, 6.393], [4.106, 10.903, 2.047], [5.709, 8.408, 10.733], [3.828, 8.716, 8.951], [8.716, 5.274, 0.226], [6.015, 7.143, 4.518], [1.88, 4.677, 8.485], [10.888, 5.455, 5.224], [0.205, 1.039, 10.809], [1.036, 0.677, 4.093], [0.817, 10.976, 6.468], [7.14, 5.097, 8.656], [2.091, 6.64, 10.152], [2.123, 2.711, 10.208], [3.316, 8.337, 0.196], [8.187, 1.695, 3.795], [0.614, 9.168, 1.761], [0.234, 3.566, 0.516], [7.72, 3.43, 1.738], [0.068, 6.689, 8.532], [9.372, 1.096, 9.536], [3.162, 0.18, 5.577], [10.315, 4.745, 2.633], [8.64, 6.356, 4.034], [9.044, 8.3, 7.881], [6.771, 10.413, 2.641], [10.322, 7.323, 0.672], [1.782, 9.549, 4.479], [3.635, 2.83, 7.988], [7.933, 0.942, 1.201], [11.066, 3.113, 9.367], [4.143, 4.443, 9.949], [10.998, 10.706, 8.7], [8.344, 7.696, 10.469], [10.081, 2.182, 2.001], [8.108, 8.628, 5.367], [1.753, 1.112, 1.657], [4.319, 8.396, 6.233], [4.807, 9.284, 3.85], [1.436, 6.81, 1.285], [9.251, 10.502, 2.516], [5.376, 4.566, 6.763], [10.233, 10.302, 11.107], [10.68, 8.084, 5.918], [4.953, 2.16, 5.899], [3.285, 7.219, 4.058], [5.415, 0.393, 4.219], [3.285, 2.044, 3.773], [4.165, 10.705, 10.613]], "Si": [[2.952, 3.681, 9.175], [5.242, 10.643, 3.098], [4.259, 9.163, 10.471], [6.299, 5.727, 7.42], [0.555, 2.637, 10.648], [1.591, 6.261, 8.671], [4.565, 7.916, 4.676], [2.655, 6.832, 0.217], [4.172, 1.225, 4.863], [1.813, 1.767, 3.108], [7.16, 8.495, 11.355], [8.432, 2.074, 2.29], [7.408, 3.514, 8.901], [7.551, 7.111, 4.98], [11.114, 3.447, 2.073], [10.221, 5.855, 3.844], [10.5, 0.052, 10.101], [4.007, 7.763, 7.683], [4.562, 4.462, 0.151], [10.855, 11.287, 7.165], [8.791, 6.848, 0.425], [9.403, 8.853, 6.437], [0.117, 7.67, 1.735], [1.713, 10.992, 5.118], [7.487, 4.196, 0.355], [7.983, 10.786, 1.582], [9.961, 2.256, 8.546], [5.041, 3.036, 7.217]]}}, "run_times": ["melt and quench on the learned potential PET-MAD-S 1.6 (with VASP's single points, to correct its pressure), 6 runs (98 to 101 atoms): 5,686 to 7,205 s each on 4 vCPUs (AMD EPYC, Intel Xeon).", "r²SCAN+rVV10 relaxation in VASP, 6 runs (98 to 101 atoms): 302 to 748 s each on 16 vCPUs (AMD EPYC).", "r²SCAN response to a field in VASP, 4 runs (98 to 101 atoms): 1,607 to 2,098 s each on 16 vCPUs (AMD EPYC).", "r²SCAN+rVV10 force constants in VASP, 4 runs (98 to 101 atoms): 427 to 786 s each on 16 vCPUs (AMD EPYC, Intel Xeon).", "r²SCAN+rVV10 elastic constants in VASP, 6 runs (98 to 101 atoms): 879 to 1,283 s each on 16 vCPUs (AMD EPYC).", "HSE06 levels in VASP, 4 runs (98 to 101 atoms): 135 to 197 s each on 16 vCPUs (AMD EPYC, Intel Xeon).", "r²SCAN optical spectrum in VASP, 4 runs (98 to 101 atoms): 408 to 757 s each on 16 vCPUs (AMD EPYC, Intel Xeon).", "r²SCAN response to a field in VASP (again, by damped steps, as the Born charges had missed their sum rule) (98 atoms): 1,934 s on 16 vCPUs (AMD EPYC)."]}